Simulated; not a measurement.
{"formula": "Mg3ZnS4", "space_group": "P-43m", "property": "point defect", "of": {"defect": "Li on Mg's site"}, "method": {"name": "HSE06 supercell at one k-point, with the atoms held where r²SCAN left them after a search in PBEsol, and corrected for its size", "program": "VASP 6.6.1, with our DFT code for the band gap and the permittivities, and pydefect 0.10.1 for the correction", "known_error": "Only two deep acceptors' levels were checked, which were 0.06 and 0.13 eV deeper than measured; it binds localised holes less deeply than our study in r²SCAN, by up to 2 eV in the widest gaps."}, "notes": ["This Li has no valence electron left to give once the defect's charge is −1, so at +1 the further holes are on the host's atoms. Only the nearest neighbours are listed, so longer bonds may be left out.", "The remaining notes are on the crystal's structure and ground state.", "The gap in r²SCAN is typically 20 to 30% too narrow, by our tests."], "caution": "Some of these results are doubtful; see the notes after them.", "values": {"host_band_gap_eV": 4.1, "stable_charges": [1, -1], "transition_levels": [{"charges": "+1/-1", "above_valence_band_eV": 0.76, "below_conduction_band_eV": 3.34}]}, "structure": {"cell": {"a": 5.594}, "sites": [["Mg", "3c", 0, 0.5, 0.5], ["Zn", "1a", 0, 0, 0], ["S", "4e", 0.2437, 0.2437, 0.2437]], "relaxed_in": "r²SCAN", "starting_structure": "a calculated one from the Alexandria database"}, "ground_state": {"method": "r²SCAN", "program": "our DFT code", "energy_above_hull_meV_per_atom": 35, "magnetic_order": "none"}, "notes_on_the_results": {"notes": ["Charges from +3 to −1 were calculated, in a supercell of 48 atoms whose images lie 9.7 Å apart. There, at one mean-value k-point, away from Γ, VASP relaxed 18 defect structures with PBEsol, and then, with r²SCAN, the best at each charge that the defect held. A relaxation stops, often at its first step in the second functional, once it is predicted to gain under 4 meV more in the first or 8 meV in the second, and that gain is counted. One that runs out of steps may have up to 50 meV left. The size correction (after Kumagai and Oba) uses a static permittivity of 6.8.", "VASP then ran HSE06 on four of the defect's structures and on the perfect cell, with the atoms held. Those are the states that were stable in r²SCAN or might become so, and the hybrid hasn't tested any other charge. The valence-band top is the perfect cell's highest level, moved by r²SCAN's step from its k-point to the true top, and the gap of 4.1 eV is HSE06's by our DFT code.", "As the Fermi level rises through the gap, the defect's charge goes from +1 to −1. (+1/−1) lies 0.76 eV above the valence-band top and 3.34 eV below the conduction-band bottom. It takes more than one electron at once (negative U), and there the charge 0 lies 0.15 eV higher.", "Counting from the valence-band top, the study from r²SCAN's energies, in the same gap, has (+1/0) unsettled at 0.17 eV; (0/−1) at 1.13 eV. That study's energy at a charge of 0 isn't plain r²SCAN's, whose self-interaction tends to spread a carrier. The trapped hole's energy is taken from its orbital, as calculated in the same structure without that carrier.", "At a charge of −1, it has 4 S at 2.42 Å, where Mg had 4 S at 2.44 Å. At a charge of +1, it has 4 S at 2.30 to 2.44 Å, where Mg had 4 S at 2.44 Å, and lies 0.4 Å off the site, and 2 S atoms have moved 1.0 Å off their sites, and two S have formed a bond of 2.12 Å.", "With self-interaction taken out, the study in r²SCAN traps a hole 1.13 eV from the valence-band top, at a charge of 0. Methods can differ by half an eV or more on such a carrier, even on one structure.", "HSE06 often makes so wide a gap too narrow, by a few tenths of an eV or, in the widest, by over 2 eV, so levels may lie further from one edge or both than is given, and one just inside the true gap may be missed."]}, "run_times": {"this_property": ["Our DFT code, r²SCAN single point (8 atoms, 54 k-points): 2 s on 4 vCPUs (AMD EPYC 9R45).", "Our DFT code, HSE06 single point (8 atoms, 32 k-points): 11 s on 16 vCPUs (AMD EPYC).", "Our DFT code, r²SCAN single point with band energies (8 atoms, 108 k-points, bands at 4 k-points): 6 s on 4 vCPUs (AMD EPYC).", "Our DFT code, r²SCAN DFPT Γ-point phonons, permittivity and Born charges with their ground state (8 atoms, 54 k-points, further k-points of its own for the field's response): 38 s on 4 vCPUs (AMD EPYC).", "pydefect, finite-size charge corrections, 25 runs: 2 to 3 s each on 4 vCPUs (AMD EPYC), summing to 61 s.", "Its runs, timed or not, include those on the perfect crystal, and the semilocal search for the defect's structures."]}}